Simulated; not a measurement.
{"formula": "C10H10N4O", "space_group": "Cc", "property": "spin–orbit splittings at the band edges", "method": {"name": "r²SCAN with spin–orbit coupling", "program": "dft", "known_error": "In our tests on 11 semiconductors with no atom heavier than tellurium, r²SCAN's split-off energies were typically 5% under the measured ones (in Carrier and Wei, arXiv:cond-mat/0403409), while its gaps are usually too narrow, and its spin splittings have had only one test against measurement (Sakano et al., arXiv:1205.3005)."}, "notes": ["The bands, and so the gap, were made self-consistent with spin–orbit coupling, with no atom moved.", "Coordinates of k are in the reciprocal axes of the conventional cell.", "The remaining notes are on the crystal's structure and ground state.", "In a crystal of molecules, the gap in r²SCAN+rVV10 was typically 35 to 45% narrower than by G₀W₀ in our tests."], "structure": {"cell": {"a": 4.47, "b": 22.922, "c": 9.219, "beta": 98.49}, "sites": [["C", "4a", 0, 0.0143, 0], ["C", "4a", 0.0055, 0.0911, 0.1785], ["C", "4a", 0.1099, 0.0374, 0.1371], ["C", "4a", 0.1042, 0.3798, 0.9845], ["C", "4a", 0.1761, 0.4016, 0.4468], ["C", "4a", 0.2295, 0.3167, 0.1729], ["C", "4a", 0.2831, 0.3292, 0.0258], ["C", "4a", 0.2846, 0.4553, 0.4051], ["C", "4a", 0.2894, 0.3785, 0.5835], ["C", "4a", 0.4374, 0.1307, 0.845], ["H", "4a", 0.0839, 0.0275, 0.4689], ["H", "4a", 0.0906, 0.1103, 0.2839], ["H", "4a", 0.0865, 0.4035, 0.8822], ["H", "4a", 0.2036, 0.4728, 0.2971], ["H", "4a", 0.2731, 0.2652, 0.3606], ["H", "4a", 0.2096, 0.3365, 0.6159], ["H", "4a", 0.2307, 0.1049, 0.8217], ["H", "4a", 0.2775, 0.0132, 0.2104], ["H", "4a", 0.3812, 0.1719, 0.8937], ["H", "4a", 0.4885, 0.2474, 0.2184], ["O", "4a", 0.1098, 0.2414, 0.5059], ["N", "4a", 0.0315, 0.3573, 0.2036], ["N", "4a", 0.3479, 0.2747, 0.2617], ["N", "4a", 0.4571, 0.3013, 0.9436], ["N", "4a", 0.4591, 0.103, 0.5894]], "relaxed_in": "r²SCAN+rVV10", "starting_structure": "a measured one from the Crystallography Open Database"}, "values": {"r²SCAN_gap_without_the_coupling_eV": 2.07, "r²SCAN_gap_with_the_coupling_eV": 2.07, "valence_top_at": "zone-boundary point k = (0.5, 0.5, −0.5)", "conduction_bottom_at": "zone-boundary point k = (0.5, 0.5, −0.5)", "valence_spin_splitting_meV": 0, "valence_spin_splitting_coefficient_α_eV_Å": "under 0.05", "conduction_spin_splitting_meV": 0, "conduction_spin_splitting_coefficient_α_eV_Å": "under 0.05"}, "ground_state": {"method": "r²SCAN+rVV10", "program": "dft", "energy_above_hull_meV_per_atom": 303, "magnetic_order": "none"}, "notes_on_the_results": {"notes": ["Without the coupling, neither edge is a threefold level that lies clear of the other bands, so no split-off energy is given.", "Spins at the valence edge: the band's two branches lie within 1 meV of each other. Near the zone-boundary point k = (0.5, 0.5, −0.5) they have no splitting that is linear in k, or one with a coefficient under 0.05 eV Å.", "Spins at the conduction edge: the band's two branches lie within 1 meV of each other. Near the zone-boundary point k = (0.5, 0.5, −0.5) they have no splitting that is linear in k, or one with a coefficient under 0.05 eV Å.", "The remaining notes are on the crystal's structure and ground state.", "Its volume ends 5% smaller than in the measured structure from which it began. The calculation leaves out thermal and zero-point expansion."]}, "run_times": {"this_property": ["r²SCAN single point (50 atoms, 20 k-points): 54 s on 4 vCPUs (Intel Xeon).", "r²SCAN single point (50 atoms, 108 k-points): 17 s on 16 vCPUs (AMD EPYC).", "r²SCAN single point with band energies, 2 runs (50 atoms, 20 k-points): 17 s (bands at 33 k-points) and 27 s (bands at 82 k-points) on 16 vCPUs (AMD EPYC).", "r²SCAN+SOC single point with band energies (50 atoms, 20 k-points, with a search for the band edges over many further k-points): 80 s on 16 vCPUs (AMD EPYC).", "Together these used 41 vCPU-minutes."]}}